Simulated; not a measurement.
{"formula": "Hf3CoPd2Al3", "space_group": "P-62m", "property": "optical response and colour of a metal", "method": {"name": "r²SCAN", "program": "dft", "known_error": "In our tests on 21 metals, its reflectance near 633 nm missed the measured one by 4 percentage points in the median, but by 19 to 28 in copper, TiN and AuAl₂, and in an earlier test by 38 in VN."}, "notes": ["The spectrum is that of independent particles, without local fields or spin–orbit coupling. The free electrons' damping isn't calculated, but taken as 0.1 eV. The transitions between bands are smeared by 0.1 eV, and their lifetimes, which would smooth peaks and dips, are left out.", "A reflectance is a flat surface's at normal incidence, and the colour is that of its mirror reflection in daylight. They and ε are means over polarisations. The film is free-standing and has that mean ε, and the sunlight is AM1.5G. The sphere is far smaller than the wavelength, and a value for a range is a mean over photon energy. The dip is the lowest clear local minimum from 390 to 750 nm, and its place is only rough.", "The lowest plasmon is taken as the first energy at which ε₁ rises through zero with an ε₂ under 2, or under 5 if that zero is sharp. The strongest peak of energy loss can lie far higher. Over 8 eV ε₁ often grazes zero, so the plasmon can be many eV wide, and another zero could have counted. Its energy hasn't been tested against measurement.", "The remaining notes are on the crystal's structure and ground state.", "r²SCAN puts the magnetic metals Cr, Fe and Co too low in energy beside many of their compounds, so one that has been made can seem unstable, most of all where that element is among its competing phases."], "structure": {"cell": {"a": 7.089, "c": 3.436}, "sites": [["Hf", "3f", 0.392, 0, 0], ["Co", "1a", 0, 0, 0], ["Pd", "2d", "1/3", "2/3", 0.5], ["Al", "3g", 0.7532, 0, 0.5]], "relaxed_in": "r²SCAN", "starting_structure": "a calculated one from the Open Quantum Materials Database"}, "values": {"unscreened_plasma_energy_of_free_electrons_eV": 3.0, "least_unscreened_plasma_energy_over_polarisations_eV": 1.44, "polarisation_of_plasmon_and_onset": "along c", "lowest_plasmon_eV": 16.63, "interband_onset_eV": null, "reflectance_percent": {"450 nm": 49, "550 nm": 60, "633 nm": 56, "650 nm": 55}, "permittivity_at_633_nm": {"ε1": 10, "ε2": 30}, "dip_in_reflectance": {"wavelength_nm": 460, "reflectance_percent": 49}, "interband_ε2": {"0.5 eV": 32, "0.75 eV": 31, "1 eV": 21, "1.25 eV": 21, "1.5 eV": 30, "2 eV": 32, "3 eV": 17, "5 eV": 7.4}, "colour_CIELAB": {"L*": 81, "a*": -3, "b*": 9, "C*": 9}, "sunlight_absorbed_by_an_opaque_piece_percent": 45, "daylight_through_a_10_nm_film_percent": 17, "width_of_hyperbolic_range_eV": 0.21, "absorption_of_a_small_sphere_in_water_um2_per_um3": {"400 to 700 nm": 12, "700 to 1350 nm": 3.8}, "mean_interband_ε2_from_800_to_2500_nm": 27}, "ground_state": {"method": "r²SCAN", "program": "dft", "energy_above_hull_meV_per_atom": 31, "magnetic_order": "none"}, "notes_on_the_results": {"notes": ["The free electrons' plasma energy is 3.00 eV (1.4 across c and 4.8 along c). The plasmon is given for light polarised along c, where the crystal conducts best. That polarisation's ε₁ first rises through zero at 0.89 eV, but with an ε₂ of 21 that is too damped to count as a plasmon. The lowest zero that is sharp, or has little loss, is the plasmon at 16.63 eV.", "Up to 8 eV, the mean ε₂ of the transitions between bands has local peaks of 37 at 0.6 eV and 33 at 2.0 eV. For light polarised along c, the ε₂ of the transitions between bands is already over 1 at 0.3 eV, the lowest energy that is looked at, so no onset is given. A clear window, in which it stays under 1 just above the plasmon, is looked for only where the plasmon lies under 5 eV.", "At 633 nm, depending on the polarisation, it reflects 55% across c and 58% along c, a contrast of 2 points by the unrounded values.", "Between 0.5 and 5 eV, a small sphere of it in water absorbs with its most prominent peak at 4.92 eV, where its cross-section for each volume is 63 μm² per μm³ and ε is −2.2 + 6.3i for the polarisation that absorbs most. The sphere's plasmon needs ε₁ near −3.5 and a small ε₂.", "From 0.31 eV to 0.52 eV the crystal is hyperbolic: ε₁ is negative for one polarisation and positive for another, and in both larger in size than ε₂. The loss matters least at 0.40 eV, where ε is 44 + 30i across c and −122 + 61i along c. Its lower end is set by the positive ε₁, and just beyond it ε is 31 + 31i across c. Its upper end is set by the positive ε₁, and just beyond it ε is 44 + 45i across c."]}, "run_times": {"this_property": ["r²SCAN single point with independent-particle optics (9 atoms, 468 k-points, 147 bands, k·p interpolation between the k-points): 2.0 min on 4 vCPUs (AMD EPYC)."]}}